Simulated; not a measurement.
{"formula": "BeAlSiO4(OH)", "space_group": "P2_1/c", "property": "relaxed structure and ground state", "method": {"name": "PBE", "program": "dft", "in_general": "The crystal is relaxed with density functional theory in a plane-wave PAW code, using PBE, a GGA functional, with spin. DFT starts from a learned potential's guess (PET-MAD or PET-OMat) where that lies near the starting structure, and from the starting structure too where the guess goes far. A few collinear magnetic orders are tried wherever a moment survives, and the relaxation keeps the starting symmetry unless such an order lowers it. All this is at 0 K, for perfectly ordered crystals, without zero-point energy, spin–orbit coupling, a Hubbard U or long-range dispersion forces."}, "values": {"volume_Å3_per_atom": 8.94, "density_g_per_cm3": 2.99, "formation_energy_eV_per_atom": -2.544, "band_gap_eV": 5.4, "least_direct_gap_eV": 5.53, "magnetic_order": "none"}, "structure": {"cell": {"a": 4.679, "b": 14.487, "c": 4.827, "beta": 100.37}, "sites": [["Be", "4e", 0.0438, 0.1989, 0.3261], ["Al", "4e", 0.4575, 0.5553, 0.2491], ["H", "4e", 0.5126, 0.2038, 0.4757], ["Si", "4e", 0.0367, 0.6005, 0.6769], ["O", "4e", 0.0249, 0.7001, 0.8435], ["O", "4e", 0.1521, 0.6237, 0.3796], ["O", "4e", 0.2645, 0.533, 0.8819], ["O", "4e", 0.2876, 0.0526, 0.8998], ["O", "4e", 0.3779, 0.1679, 0.3401]], "relaxed_in": "PBE", "starting_structure": "a measured one from the Crystallography Open Database", "before_relaxation": {"space_group": "P2_1/c", "cell": {"a": 4.634, "b": 14.322, "c": 4.78, "beta": 100.31}, "sites": [["Be", "4e", 0.0429, 0.1994, 0.3259], ["Al", "4e", 0.4571, 0.5553, 0.2488], ["H", "4e", 0.489, 0.198, 0.437], ["Si", "4e", 0.0364, 0.6003, 0.6775], ["O", "4e", 0.0248, 0.6998, 0.8431], ["O", "4e", 0.1521, 0.623, 0.38], ["O", "4e", 0.263, 0.5324, 0.8818], ["O", "4e", 0.2887, 0.0531, 0.8994], ["O", "4e", 0.3794, 0.168, 0.3404]]}}, "measured": ["Measured at an unlisted temperature: a = 4.634 Å, b = 14.322 Å, c = 4.780 Å and β = 100.31° (Hazen et al., American Mineralogist 71, 977, 1986; COD 9001014). The relaxed volume is 3.1% larger. In the measured cell, the relaxed fractional coordinates put every atom but H within 0.02 Å of its measured place, and every H within 0.22 Å. A measured place of H is often rough, above all where it was found with X-rays, which hardly see H and put it too near the atom that it is bonded to."], "notes_on_the_results": {"notes": ["Relaxed BeAlSiO₄(OH): space group P2_1/c, 36 atoms in the primitive cell, 8.94 Å³ per atom, 2.99 g/cm³", "Neighbours: Be has 4 O (1 at 1.62, 1 at 1.64 and 2 at 1.68 Å) [BeO₄ tetrahedron, angles 104 to 114°]. Al has 6 O at 1.87 to 2.01 Å [AlO₆ octahedron, angles 80 to 99°]. H has 1 O at 0.97 Å, and faces 1 O at 2.18 Å (O–H···O 137°). Si has 4 O (1 at 1.64, 1 at 1.65 and 2 at 1.66 Å) [SiO₄ tetrahedron]. O1 has 1 Si at 1.66 Å and 2 Be at 1.68 Å. O2 has 1 Be at 1.64 Å, 1 Si at 1.66 Å and 1 Al at 1.94 Å. O3 and O4 have 1 Si at 1.64 to 1.65 Å and 2 Al at 1.87 to 2.01 Å. O5 has 1 H at 0.97 Å, 1 Be at 1.62 Å and 1 Al at 1.89 Å. The shortest Be–Si distance is 2.78 Å, Be–Be 2.83 Å, Al–Al 2.87 Å, Be–Al 3.11 Å, Al–Si 3.16 Å and Si–Si 3.36 Å.", "DFT ends in this structure both from the starting structure and from a learned potential's guess.", "Formation energy: −2.544 eV per atom, from hcp Be (space group P6_3/mmc), fcc Al (space group Fm-3m), H₂ molecules, Si (space group Fd-3m) and O₂ molecules.", "Magnetism: no moments survive from a start with parallel spins.", "Band gap (PBE): 5.40 eV, indirect, from the zone-boundary point k = (0, 0, 0.5) to Γ. The least direct gap is 5.53 eV, at Γ. Here k is in the reciprocal axes of the conventional cell."]}, "run_times": {"this_calculation": ["The learned potential PET-MAD, first guess at the structure, which DFT may not use (36 atoms): 20 s on 4 vCPUs (AMD EPYC).", "PBE single point, 2 runs (36 atoms, 30 k-points, spin-polarised): 29 s each on 4 vCPUs (Intel Xeon).", "PBE single point (36 atoms, 120 k-points): 7 s on 16 vCPUs (AMD EPYC).", "PBE relaxation, 2 runs (36 atoms): 6 s (30 k-points, 6 steps) and 8 s (24 k-points, 7 steps) on 16 vCPUs (AMD EPYC).", "PBE single point with band energies (36 atoms, 30 k-points, bands at 82 k-points): 8 s on 16 vCPUs (AMD EPYC).", "PBE single point with band energies (36 atoms, 30 k-points, bands at 20 k-points): 16 s on 4 vCPUs (Intel Xeon).", "Together these used 14 vCPU-minutes."]}}